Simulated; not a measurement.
{"film": "amorphous In–Ga–Zn oxide (In:Ga:Zn = 1:1:4)", "defect": "two H in an oxygen vacancy", "method": "Plane-wave PAW DFT in VASP 6.6.1, with the potentials In_d, Ga_d_GW, Zn, O and H, at 450 eV, in a periodic amorphous cell of about 72 metal atoms, made self-consistent at the one k-point (¼, ¼, ¼). Each run begins with a rough one in PBEsol, which in a charged cell gives a BRMIX warning, as it starts from neutral atoms. Every run is a single point at a structure that r²SCAN relaxed in our DFT code, in a cell that a learned potential had quenched. A defect's structure is a minimum from a search about one site. It needn't be the lowest there, nor its charge the stable one. The cell has one defect for about 100 O, and a uniform background cancels any charge. Its O are matched to the perfect film's by the least movement, which also names any vacant site, and a distance from the defect is from the nearest of that site and its H. r²SCAN and LAK are meta-GGAs, and HSE06 is a screened hybrid. A quadrupole coupling, as NMR sees it, is C_Q = eQV_zz/h, where V_zz is the largest principal value in size of the electric field gradient at the nucleus, with the atoms at rest and no spin. η is that tensor's asymmetry, from 0 to 1, and near 1 the sign of C_Q means little. Q is 2.85783 for ²H, −25.58 for ¹⁷O, 772 for ¹¹⁵In, 107 for ⁷¹Ga and 122 for ⁶⁷Zn, in mb (Pyykkö, Mol. Phys. 116, 1328, 2018), the last good to 8%. The cores are frozen, so their polarisation is left out. The atoms described are any H, any hydroxyl's O, the nearest metal to any H on metal and, where electrons are trapped, the nearby metal or pair of metals whose spheres gain most s electrons in r²SCAN. Beside an H, those must also match the metals that hold the electrons in our DFT code. If that leaves no O or no metal, the most changed one is added, which is that within 4 Å whose 1s level the defect moves most, up or down. In, Ga and Zn count as bonded to O within 2.65, 2.35 and 2.5 Å, and to H within 2.45, 2.2 and 2.25, and H to O within 1.3.", "film's_making": "The film is modelled by 6 cubic, periodic and stoichiometric cells of 156 atoms, with no surface and no hydrogen of their own. A learned potential cooled each from a melt, at 10 K/ps from 1,900 to 700 K, at no pressure. 2 more of this film's cells were dropped for beginning to crystallise. r²SCAN relaxed the cells to zero pressure, though a cube keeps a shear stress of about 1 GPa, and aged them: it put a vacancy (neutral, and +2) or a proton at each O, or a hydride beside each metal atom, relaxed, undid that and relaxed again, and kept any form that was over 0.04 eV lower with no O–O or metal–metal bond. A wider search can still find lower ones. A sputtered or ALD film isn't made so, and its structure may differ.", "known_errors": "Against PySCF's r²SCAN with all electrons in 11 small molecules, the gradients at In, Ga and Zn were on average 10 to 12% too small with the usual potentials, and 2 to 4% with semicore ones, which free the next s and p shells. With either they were about 4% too small at O, and 3% too large at H. In four cells of amorphous InGaZnO₄, semicore potentials raised In's by 10%, Ga's by 9% and Zn's by 4%. No value here is corrected for that. In five defects' cells with the usual potentials, a cutoff of 600 eV or four k-points moved an element's in r²SCAN by under 1% on average. No larger cell was tried, and no second code has repeated a film.", "lab_check": "Against seven measured couplings of Zn, Ga and O in crystalline oxides and hydroxides, r²SCAN's median miss was 20%, which misses our bar of 15%, LAK's 20% and HSE06's 18%. r²SCAN's were 20 to 26% too small at three Ga, 43% at the one Zn, and up to 17% too large at three O. With semicore potentials, which we tried afterwards, its median miss was 18%. We found none at In or H, or in a film.", "series": "Quadrupole couplings: pairs of H in oxygen vacancies in amorphous In–Ga–Zn oxide (In:Ga:Zn = 1:1:4)", "cell": {"name": "cell 4, site 130", "atoms_with_no_defect": "In12 Ga12 Zn48 O84", "side_Å": 12.52, "film's_density_g/cm³": 5.7}, "charge": "0", "hydrogen_is": "two H on metals", "metals_about_the_vacant_site_in_the_perfect_film": "InZn3", "atoms_within_4_Å_of_the_defect_or_described_below,_by_their_numbers_in_this_cell,_xyz_in_Å": "the vacant site: 1.40 -0.62 0.60; H 155: 0.00 0.00 0.00; H 156: 2.25 -0.14 0.77; Zn 37: 2.44 0.02 -0.84; Zn 70: -0.69 -1.44 0.34; Zn 42: 1.56 1.21 1.56; Zn 31: -1.15 1.00 1.21; Zn 53: 3.76 -0.50 2.63; In 2: 1.88 -2.74 1.94; O 116: 3.80 -2.09 1.39; O 107: 3.06 1.34 2.73; O 134: 1.29 1.41 -1.76; O 117: -2.33 -0.54 1.10; O 121: -1.49 2.23 -0.15; O 120: -0.16 -2.25 2.06; Ga 13: 0.17 2.58 -0.84; O 84: 2.56 -1.74 -1.73; O 86: 0.00 0.80 2.72; O 85: -0.42 -2.50 -1.30; O 127: 4.23 0.75 -1.38; O 145: 2.22 -1.35 3.60; O 137: 1.26 2.88 0.64; Ga 23: 1.34 -3.08 -1.42; O 126: 1.65 -3.92 0.22; In 10: 0.09 -1.03 3.84; Zn 46: -3.44 -0.76 -0.42; Zn 56: 0.71 0.85 -3.51; Zn 57: 4.38 2.68 2.32; Zn 29: 4.44 -2.06 -1.81; Zn 58: 2.07 1.13 4.43; O 111: -3.06 -0.92 -2.30", "about_this_form": ["The perfect film here is a lower form of the cell, to which the search for this defect led."], "nuclei": [{"nucleus": "²H of atom 155", "is": "an H on metal", "neighbours_(and_how_many_O_each_metal_has)": "Zn at 1.63 Å (3 O), Zn at 1.95 Å (3 O); nearest O at 2.60 and 2.63 Å", "C_Q_MHz": {"r²SCAN": 0.046, "LAK": 0.048, "HSE06": 0.047}, "η": {"r²SCAN": 0.52, "LAK": 0.53, "HSE06": 0.54}}, {"nucleus": "²H of atom 156", "is": "an H on metal", "neighbours_(and_how_many_O_each_metal_has)": "Zn at 1.62 Å (3 O), Zn at 1.71 Å (3 O); nearest O at 2.56 and 2.58 Å", "C_Q_MHz": {"r²SCAN": 0.056, "LAK": 0.058, "HSE06": 0.058}, "η": {"r²SCAN": 0.64, "LAK": 0.64, "HSE06": 0.64}}, {"nucleus": "¹⁷O of atom 120", "is": "the most changed O within 4 Å", "neighbours_(and_how_many_O_each_metal_has)": "Zn at 1.98 Å (3 O), Zn at 1.98 Å (4 O), In at 2.09 Å (5 O), In at 2.18 Å (6 O)", "from_the_defect_Å": 2.69, "in_the_perfect_film": "Zn at 1.93 Å (4 O), Zn at 2.02 Å (4 O), In at 2.11 Å (6 O), In at 2.14 Å (6 O)", "moved_from_there_Å": 0.12, "in_the_perfect_film_in_r²SCAN": {"C_Q_MHz": 1.79, "η": 0.42}, "C_Q_MHz": {"r²SCAN": 1.99, "LAK": 1.93, "HSE06": 2.05}, "η": {"r²SCAN": 0.79, "LAK": 0.8, "HSE06": 0.77}}, {"nucleus": "⁶⁷Zn of atom 70", "is": "the nearest metal to an H on metal", "neighbours": "O at 1.97, 1.98 and 2.02 Å; H at 1.63 Å; nearest metal Zn at 2.63 Å", "from_the_defect_Å": 1.63, "in_the_perfect_film": "O at 1.95, 1.99, 2.01 and 2.02 Å; nearest metal Zn at 2.93 Å", "moved_from_there_Å": 0.29, "in_the_perfect_film_in_r²SCAN": {"C_Q_MHz": 17.1, "η": 0.92}, "C_Q_MHz": {"r²SCAN": 20.2, "LAK": 20.5, "HSE06": 20.4}, "η": {"r²SCAN": 0.11, "LAK": 0.11, "HSE06": 0.11}}, {"nucleus": "⁶⁷Zn of atom 37", "is": "the nearest metal to an H on metal", "neighbours": "O at 1.97, 2.01 and 2.02 Å; H at 1.62 Å; nearest metal Zn at 2.82 Å", "from_the_defect_Å": 1.62, "in_the_perfect_film": "O at 1.93, 1.98, 1.99 and 2.05 Å; nearest metal Zn at 2.94 Å", "moved_from_there_Å": 0.19, "in_the_perfect_film_in_r²SCAN": {"C_Q_MHz": 20.1, "η": 0.63}, "C_Q_MHz": {"r²SCAN": 10.2, "LAK": 10.4, "HSE06": 10.7}, "η": {"r²SCAN": 0.94, "LAK": 0.95, "HSE06": 0.96}}], "other_atoms_within_4_Å": {"columns": "the atom (and its neighbours), its distance from the defect in Å, C_Q in MHz in the perfect film in r²SCAN, the same here in r²SCAN, LAK and HSE06, and η here in r²SCAN", "rows": ["Zn 42 (3 O and 1 H, was 4 O) 1.71 10.0 -11.2 -11.2 -11.3 0.64", "Zn 31 (3 O and 1 H, was 4 O) 1.95 -38.7 37.5 37.9 37.9 0.61", "Zn 53 (4 O) 2.42 23.6 22.6 23.1 23.2 0.48", "In 2 (5 O, was 6 O) 2.55 -140 139 137 145 0.71", "O 116 (InGaZn) 2.56 2.24 2.62 2.43 2.74 0.30", "O 107 (Zn4) 2.58 -1.72 -2.22 -2.16 -2.25 0.24", "O 134 (InGaZn2) 2.60 -2.98 2.91 2.74 3.01 0.98", "O 117 (Zn4) 2.63 -3.12 -2.39 -2.31 -2.46 0.90", "O 121 (GaZn2) 2.69 5.09 5.15 4.69 5.36 0.61", "Ga 13 (4 O) 2.72 13.4 13.1 13.2 13.8 0.66", "O 84 (GaZn2) 2.83 -3.40 4.00 3.68 4.18 0.78", "O 86 (InZn3) 2.83 3.56 3.10 2.97 3.18 0.52", "O 85 (InGaZn) 2.85 4.60 4.23 4.00 4.42 0.42", "O 127 (In2Zn) 3.05 5.68 5.34 4.86 5.66 0.80", "O 145 (In3Zn, was In3Zn2) 3.08 0.73 -0.76 -0.84 -0.77 0.46", "O 137 (Ga2Zn) 3.18 5.55 5.80 5.37 6.02 0.52", "Ga 23 (4 O) 3.18 13.6 11.3 11.4 11.9 0.39", "O 126 (InGaZn2) 3.34 -1.92 -1.99 -1.91 -2.06 0.62", "In 10 (6 O) 3.53 81 95 95 99 0.45", "Zn 46 (4 O) 3.54 25.6 29.9 30.4 30.3 0.50", "Zn 56 (4 O) 3.68 18.8 -18.7 -18.9 -19.7 0.98", "Zn 57 (4 O) 3.86 -22.0 -23.8 -24.0 -24.9 0.83", "Zn 29 (3 O) 3.88 45.3 44.3 45.1 45.2 0.86", "Zn 58 (4 O, was 5 O) 3.89 -10.9 -13.5 -13.9 -14.0 0.79", "O 111 (In2GaZn) 3.93 3.11 3.76 3.45 3.93 0.19"]}, "run_times": ["r²SCAN ground state, with core levels and field gradients, in VASP, 2 runs (156 to 157 atoms): 557 to 742 s each on 16 vCPUs (AMD EPYC).", "LAK ground state, with core levels and field gradients, in VASP (157 atoms): 1,101 s on 16 vCPUs (Intel Xeon).", "HSE06 ground state, with core levels and field gradients, in VASP (157 atoms): 3,242 s on 16 vCPUs (AMD EPYC)."]}